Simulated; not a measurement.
{"formula": "UAu2Al", "space_group": "Pnma", "property": "surface energy and work function", "of": {"face": "(1 0 0)", "termination": "U, with Al at 0.43 Å beneath it as cut"}, "method": {"name": "r²SCAN on a slab", "program": "dft", "known_error": "In our r²SCAN tests on four faces of Fe and Ni, work functions were 0.25 to 1.0 eV too low, and Fe's mean surface energy matched measurement; other magnets' are untested."}, "notes": ["The slab was started in the crystal's magnetic order, and no other was tried at the face.", "Its f electrons can settle in other orbitals than the crystal's, which isn't checked directly. In our tests that moved a metal's surface energy by about 0.1 J/m², and made an oxide's far too high.", "The surface stress is rough: in our test on one face of a metal, it went from 0.8 to 1.9 N/m with the mesh and the thickness.", "The moments are sizes, for each element's outermost atoms, however deep those lie. Each is within a sphere whose radius is about 0.4 of its atom's shortest bond, so a change in that bond at the face changes the value by that alone.", "The slab is bare and stoichiometric. A learned potential (PET-OMat) chose its cut and starting positions, from which r²SCAN relaxed it. A reconstruction may have been missed, and no other thickness was tried.", "The values leave out spin–orbit coupling.", "The remaining notes are on the crystal's structure and ground state.", "A partly filled 5f shell has several states in r²SCAN, and a calculation can end in one that is up to 0.1 eV per atom above the lowest, with another gap and another ranking of the magnetic orders. In our tests, r²SCAN's volumes for metals with moments on uranium ran from 4% too small to 7% too large.", "DFT can miss strong correlation in the 5f bands of uranium, so the real states at the Fermi level may be quite different.", "r²SCAN can give a metal moments that are too large, or that the real one lacks, and can choose the wrong order."], "caution": "Some of these results are doubtful; see the notes after them.", "structure": {"cell": {"a": 8.456, "b": 6.94, "c": 5.632}, "sites": [["U", "4c", 0.0589, 0.25, 0.1559], ["Au", "8d", 0.1732, 0.0449, 0.6257], ["Al", "4c", 0.3901, 0.25, 0.8428]], "relaxed_in": "r²SCAN", "starting_structure": "a calculated one from the Materials Project", "slab": {"atoms": 32, "thickness_A": 16.9, "surface_cell": {"a": 5.63, "b": 6.94, "gamma": 90.0}}}, "values": {"surface_energy_J_per_m2": 1.29, "work_function_eV": 3.11, "tensile_surface_stress_averaged_over_directions_N_per_m": 1.3, "outer_atoms_move_out_from_slab_middle_A": {"U": -0.14}, "moment_within_spheres_of_topmost_atoms_μB": {"U": 2.73}, "their_moment_within_spheres_in_the_crystal_μB": {"U": 2.56}}, "ground_state": {"method": "r²SCAN", "program": "dft", "energy_above_hull_meV_per_atom": 44, "magnetic_order": "antiferromagnetic"}, "notes_on_the_results": {"notes": ["Those differ slightly, which adds to the error of any difference between the runs, and can by itself fail a check.", "The cut breaks 10.2 Au–Al (2.79 Å), 10.2 U–Al (3.15 to 3.16 Å) and 10.2 U–Au (3.09 Å) bonds per nm², for the two new faces together.", "Another cut of this face gives 1.27 J/m².", "The remaining notes are on the crystal's structure and ground state.", "The ground state's moments on uranium are the spins alone, without the orbital moments that spin–orbit coupling brings. The real moments on uranium, and their order, may be quite different, and in many such metals they vanish."]}, "run_times": {"this_property": ["The learned potential PET-OMat, first guess at the structure, which DFT may not use (16 atoms): 11 s on 4 vCPUs (Intel Xeon).", "The learned potential PET-OMat, screening and relaxations of candidate slabs, 3 runs (at most 96 atoms): from 44 s (1 face) to 3.1 min (12 faces) on 16 vCPUs, summing to 5.0 min.", "r²SCAN relaxation in a fixed cell, with its SCF unconverged (32 atoms, 30 k-points, spin-polarised, cell with vacuum, 3 steps): 22 min on 16 vCPUs (Intel Xeon).", "r²SCAN relaxation in a fixed cell (32 atoms, 30 k-points, spin-polarised, cell with vacuum, 6 steps): 37 min on 32 vCPUs (AMD EPYC).", "r²SCAN relaxation in a fixed cell (32 atoms, 42 k-points, spin-polarised, cell with vacuum, 5 steps): 32 min on 16 vCPUs (Intel Xeon).", "r²SCAN single point, with its SCF unconverged, 2 runs (32 atoms, spin-polarised, cell with vacuum): 14 min (56 k-points) and 27 min (80 k-points) on 16 vCPUs (AMD EPYC).", "r²SCAN single point, 2 runs (32 atoms, spin-polarised, cell with vacuum): 33 min (56 k-points) and 59 min (80 k-points) on 32 vCPUs (Intel Xeon).", "r²SCAN single point, 6 runs (spin-polarised): from 81 s (16 atoms, 640 k-points) to 11 min (32 atoms, 70 k-points, cell with vacuum) on 16 vCPUs, summing to 25 min.", "r²SCAN relaxation in a fixed cell, 3 runs (32 atoms, spin-polarised, cell with vacuum): from 3.0 min (42 k-points, 5 steps) to 27 min (35 k-points, 15 steps) on 16 vCPUs, summing to 38 min.", "Together these used 112 vCPU-hours.", "These runs were for 5 cuts of its faces together."]}}